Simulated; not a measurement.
{"formula": "Ca4IrPd", "space_group": "C2/c", "property": "orbital make-up of the electronic states", "method": {"name": "r²SCAN, with Löwdin's projections of the states", "program": "our DFT code", "known_error": "In our tests on 61 crystals, our DFT code and VASP agreed within 0.05 eV on a centre and 1 point on a share nine times in ten, but another choice of orbitals often changes a share by 10 to 60% of itself, and typically moves a centre by 0.1 eV, or by 0.3 for an early metal's d and 0.7 for a metal's p."}, "notes": ["Our DFT code projects the states on free atoms' orbitals, made orthogonal by Löwdin's method, and our own script averages over energy, so counts and shares are approximate.", "A shell's centre is the mean energy of the middle 80% of its filled states, over all its element's atoms, and its marks are the means around their 10% and 90% points. Its count includes its share of the bonds, so a formally empty shell has one too.", "Energies are from the Fermi level, and states are counted down to −12 eV. A shell may have gaps between its marks, so its centre is a mean and needn't be a level. Weight in a distant band can pull a mark far out, and the centre too.", "Densities of states are of both spins, and are converged to about 5%, except beside narrow peaks and in dips. Those at the Fermi level are averaged over about 0.1 eV, so beside a steep edge they take in its tail.", "The empty d shell of Ca is projected on for the shares, and not for the counts.", "The d shell of Ca is wide enough to take in part of the neighbours' states, so its weight at the Fermi level can be too high.", "These states are calculated without spin–orbit coupling, which would split Ir 5d."], "caution": "Some of these results are doubtful; see the notes after them.", "structure": {"cell": {"a": 9.165, "b": 13.411, "c": 6.336, "beta": 122.87}, "sites": [["Ca", "8f", 0.1227, 0.173, 0.0914], ["Ca", "8f", 0.2031, 0.44, 0.2705], ["Ir", "4e", 0, 0.0019, 0.25], ["Pd", "4e", 0, 0.638, 0.25]], "relaxed_in": "r²SCAN", "starting_structure": "a calculated one from the Alexandria database"}, "values": {"filled_shells": {"Ir 5d": {"electrons_per_atom": 8.8, "centre_eV": -1.96, "lower_mark_eV": -2.7, "upper_mark_eV": -1.0}, "Pd 4d": {"electrons_per_atom": 9.7, "centre_eV": -2.79, "lower_mark_eV": -3.0, "upper_mark_eV": -2.5}}, "states_at_the_fermi_level_per_eV_per_atom": 0.4, "mean_states_per_eV_per_atom_in_ranges_from_the_fermi_level": {"−1.5 to 0 eV": 0.55, "−0.3 to 0 eV": 0.42, "0 to 0.3 eV": 0.4, "0 to 1.5 eV": 0.65}, "shares_at_the_fermi_level_percent": {"Ca 3d": 48, "Ir 5d": 7, "Pd 4d": 2, "the rest": 42}, "states_at_the_fermi_level_per_eV_per_atom_of_its_element": {"Ca 3d": 0.29, "Ir 5d": 0.18, "Pd 4d": 0.06}}, "ground_state": {"method": "r²SCAN", "program": "our DFT code", "energy_above_hull_meV_per_atom": 5, "magnetic_order": "none"}, "notes_on_the_results": {"notes": ["Within 1.5 eV of the Fermi level the density of states, per eV and atom and averaged over about 0.1 eV, is highest (1.09) at the upper end of that range. Within 1.5 eV of the Fermi level it is lowest (0.37) at +0.10 eV.", "The rest of the states lies in shells that aren't named, such as most elements' outer s, or in no orbital, as between the atoms. At the Fermi level it is so large that the named shells are a poor description. Most metals' empty p shells aren't projected on, so their neighbours' counts and shares take in part of that weight."]}, "run_times": {"this_property": ["Our DFT code, r²SCAN single point with density of states, 2 runs (12 atoms, 7×7×7 k-mesh, 12×12×12 k-mesh for the density of states): 84 to 88 s each on 16 vCPUs (AMD EPYC).", "Of these, the runs added for the analysis of the shells (methods run: r²SCAN) used 22 vCPU-minutes.", "Of these, the runs added for the analysis of the Fermi level (methods run: r²SCAN) used 23 vCPU-minutes.", "A calculation may also rest on runs that weren't added for it."]}}